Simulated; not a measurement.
{"formula": "Ca3Co7B2", "space_group": "R-3m", "property": "core-level shift in X-ray photoemission", "of": {"line": "B 1s", "reference": "ZrB₂, in space group 191"}, "method": {"name": "r²SCAN without spin–orbit coupling, with a core electron lifted to the Fermi level on one atom in a supercell of 96 atoms, and the valence electrons relaxed (ΔSCF). Our own script subtracts the reference crystal's result", "program": "VASP 6.6.1", "known_error": "Our only tests on magnets were ten lines of Fe, Co, Ni, NiO, Co₃Sn₂S₂, CuBi₂O₄ and VN (to which r²SCAN gives moments), of which divalent Cu's lay 1.5 eV below the measured one, and the others from 0.7 below to 0.4 above, while in ionic oxides without moments most lines were about 1 eV too high."}, "notes": ["The spins were started in the crystal's antiferromagnetic order. The reference, ZrB₂, is calculated with no moments allowed, so any shift includes what the moments themselves do.", "A positive shift is a higher binding energy than the reference's. The initial-state part is from the level's depth in the ground state, and the screening part is positive where the hole is screened less well than in the reference. Satellites, vibrations and surfaces are left out.", "The level's depth is from the crystal's own cell, and the screening part from two runs of the supercell with the same settings, with the hole and without. There the hole's atom is a species of its own, and the others may have softer PAW files.", "The reference was calculated at its measured structure.", "The remaining notes are on the crystal's structure and ground state.", "r²SCAN puts the magnetic metals Cr, Fe and Co too low in energy beside many of their compounds, so one that has been made can seem unstable, most of all where that element is among its competing phases.", "r²SCAN can give a metal moments that are too large, or that the real one lacks, and can choose the wrong order."], "values": {"binding_energy_from_the_fermi_level_eV": 187.08, "binding_energy_shift_eV": -0.82, "initial_state_part_eV": -0.43, "screening_part_eV": -0.4, "counted_from": "the Fermi level", "reference_counted_from": "the Fermi level"}, "structure": {"cell": {"a": 5.196, "c": 20.895}, "sites": [["Ca", "3a", 0, 0, 0], ["Ca", "6c", 0, 0, 0.1462], ["Co", "3b", 0, 0, 0.5], ["Co", "18h", 0.1607, 0.8393, 0.4002], ["B", "6c", 0, 0, 0.3292]], "relaxed_in": "r²SCAN", "starting_structure": "a calculated one from the Alexandria database"}, "ground_state": {"method": "r²SCAN", "program": "our DFT code", "energy_above_hull_meV_per_atom": 150, "magnetic_order": "antiferromagnetic"}, "run_times": {"this_property": ["VASP, r²SCAN ground state with its core levels, 2 runs: 29 s (3 atoms, 8,379 k-points) and 41 min (24 atoms, 392 k-points, spin-polarised) on 16 vCPUs (AMD EPYC).", "VASP, r²SCAN ΔSCF core-level binding energy from a ground state and a core-hole run, 2 runs: 12 min (81 atoms, 48 k-points) and 74 min (96 atoms, 25 k-points, spin-polarised) on 16 vCPUs (AMD EPYC).", "Together these used 34 vCPU-hours.", "Its runs, timed or not, include those on its reference."]}}